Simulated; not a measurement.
{"formula": "NiMo3S4", "space_group": "P-1", "property": "magnetic ground state among collinear orders", "method": {"name": "r²SCAN", "program": "dft", "known_error": "On metals of V to Ni other than oxides and halides in our tests, it told rightly whether a magnet has a net moment or is an antiferromagnet in 82 of 96, made strong magnets' net moments 14% too large on average, and gave moments to 13 of 22 that have no magnetic order. Its competing phases and elements may have used any of our builds. Put on one zero, their energies agreed within 0.13 meV per atom in nine of ten, but about one magnetic run in fifty ended in another state."}, "notes": ["The moments are spins alone, and a site's is that within a sphere whose radius is about 0.4 of its atom's shortest bond.", "A label such as Mo2 counts that element's sites, in the structure's order.", "Plain r²SCAN's moments in the antiferromagnetic metals that we tested were about right where the measured ones are large, but 1 to 2 μB too high where those are about 2 μB or less. Plain r²SCAN also gives moments, small or large, to many metals that have no magnetic order.", "Without a U, r²SCAN can turn an insulating sulfide or selenide with moments into a metal, as r²SCAN did GaV₄S₈ in our tests, though most such metals had no gap in HSE06 either."], "caution": "Some of these results are doubtful; see the notes after them.", "values": {"magnetic_order": "antiferromagnetic", "kind_of_order_is_decided_in_this_method": true, "net_moment_μB_per_formula_unit": 0.0, "site_moments_μB": {"Ni": [0.84, -0.84], "Mo2": [0.05, -0.05], "Mo3": [0.07, -0.07], "S2": [0.05, -0.05], "S3": [0.03, -0.03]}, "list_of_orders": [{"order": "the ground state's order (spins opposed in none of the Ni–Ni pairs at 2.52 Å, all at 4.50 Å, none at 5.75 Å and all at 6.14 Å)", "energy_meV_per_magnetic_atom": -29}, {"order": "spins opposed in none of the Ni–Ni pairs at 2.52 Å, none at 4.50 Å, all at 5.75 Å and none at 6.14 Å", "energy_meV_per_magnetic_atom": -28}, {"order": "spins opposed in none of the Ni–Ni pairs at 2.52 Å, all at 4.50 Å, none at 5.75 Å and none at 6.14 Å", "energy_meV_per_magnetic_atom": -25}, {"order": "spins opposed in none of the Ni–Ni pairs at 2.52 Å, none at 4.50 Å, all at 5.75 Å and all at 6.14 Å", "energy_meV_per_magnetic_atom": -19.2}, {"order": "parallel spins", "energy_meV_per_magnetic_atom": 0}, {"order": "spins opposed in all of the Ni–Ni pairs at 2.52 Å, none at 4.50 Å, none at 5.75 Å and none at 6.14 Å", "energy_meV_per_magnetic_atom": 2.9}]}, "structure": {"cell": {"a": 6.422, "b": 6.539, "c": 6.501, "alpha": 97.26, "beta": 97.45, "gamma": 92.62}, "sites": [["Ni", "2i", 0.1554, 0.4083, 0.4415], ["Mo", "2i", 0.2239, 0.0441, 0.908], ["Mo", "2i", 0.4076, 0.7203, 0.0354], ["Mo", "2i", 0.4592, 0.0982, 0.2836], ["S", "2i", 0.1413, 0.8812, 0.2168], ["S", "2i", 0.197, 0.6904, 0.6906], ["S", "2i", 0.2709, 0.3756, 0.1252], ["S", "2i", 0.3615, 0.2193, 0.6379]], "relaxed_in": "r²SCAN", "starting_structure": "a calculated one from the Alexandria database"}, "ground_state": {"method": "r²SCAN", "program": "dft", "energy_above_hull_meV_per_atom": 45}, "notes_on_the_results": {"notes": ["By their coarse meshes of k-points, the list's energies can be several meV off.", "Spins are parallel out to 2.53 Å, and opposed in all of the Ni–Ni pairs at 4.47 Å and in none at 5.79 Å. The spins form (1 0 −1) layers 2.1 to 2.8 Å apart, two up and two down.", "This is the lowest state found from 17 collinear starts. The list's distances and energies, per Ni, are from rougher runs with fewer k-points, on the structure relaxed from parallel spins. With the two compared states relaxed and with the full k-points, this state lies 31 meV per Ni below parallel spins. The list leaves out further states, from −8.7 up."]}}